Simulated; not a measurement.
{"formula": "La3AlTiS7", "space_group": "P6_3", "property": "magnetic ordering temperature, exchange couplings and magnons", "method": {"name": "r²SCAN fit to collinear orders' energies, with a classical Monte Carlo", "program": "The DFT code and UppASD 6.0.2", "known_error": "On insulators in our tests, it came within a quarter of the measured ordering temperature for 8 of 17, and was mostly too high."}, "notes": ["Those differ slightly, which adds to the error of any difference between the runs, and can by itself fail a check.", "These values belong to the calculated collinear order, which may well not be the real one, and another order would have others.", "The couplings are from the energies of collinear orders, with the relaxed crystal held. 10 runs were made, in cells of up to 48 atoms. The k-meshes have 24 to 45 points. The order's distortion, which is averaged out of the structure, is left out of these runs too. It lowers the calculated order, so the model can understate that order's stability and its ordering temperature.", "The Curie–Weiss temperature is much rougher than an ordering temperature, and can have the wrong sign where couplings compete.", "With the same couplings, quantum spins S would have mean-field and Curie–Weiss temperatures (S + 1)/S times as large as these classical ones.", "The remaining notes are on the crystal's structure and ground state.", "r²SCAN can choose the wrong magnetic order, or give one to a crystal that really has none."], "caution": "Some of these results are doubtful; see the notes after them.", "values": {"curie_temperature_K": null}, "structure": {"cell": {"a": 10.115, "c": 6.29}, "sites": [["La", "6c", 0.1485, 0.3773, 0], ["Al", "2b", "1/3", "2/3", 0.424], ["Ti", "2a", 0, 0, 0.324], ["S", "2b", "1/3", "2/3", 0.7794], ["S", "6c", 0.0921, 0.2276, 0.5766], ["S", "6c", 0.0994, 0.5765, 0.2812]], "relaxed_in": "r²SCAN", "starting_structure": "a calculated one from the Materials Project"}, "ground_state": {"method": "r²SCAN", "program": "dft", "energy_above_hull_meV_per_atom": 0, "magnetic_order": "ferromagnetic", "kind_of_order_is_decided_in_this_method": false}, "notes_on_the_results": {"notes": ["The fit is too poor for any of the figures below to be given as a value. Such a misfit comes from couplings of more than two spins, from orbitals that are filled differently in different orders, or from longer couplings than could be fitted.", "They are fitted to E = −Σ J e·e over pairs of unit vectors, so a positive J favours parallel spins. There are 3 couplings, out to 10.1 Å, which take in those of longer bonds. Of the couplings, 2 are too small to tell from none, and taken as none. The fit misses the energies by 19 meV per spin, where those energies span 130 meV per spin. The spins are Ti 2.0 μB, by the orders' net moments.", "The chief couplings in meV, each with the first atom's number of such neighbours: Ti–Ti +44.4 (2 at 3.15 Å).", "All of one atom's couplings add up to: Ti +88.9 meV.", "In the model this order is stable against every small turn, so no spiral, canting or other order lies lower.", "In a classical Monte Carlo (UppASD) it orders at 11 K, against 344 K in mean field. Its couplings of over a twentieth of the strongest join the spins only into chains. The Monte Carlo's figure then rests on what little holds the order together, and on the shape of the sample that was simulated, so it isn't given as a value. Whether and where the real crystal orders would also depend on quantum fluctuations and on the anisotropy, which is left out. The Curie–Weiss temperature is +344 K.", "Magnons, by UppASD's linear spin-wave theory without anisotropy: their band is 179 meV wide, and some spins twist almost freely, at least in one direction, so no stiffness is given for the long waves.", "The remaining notes are on the crystal's structure and ground state.", "The crystal's relaxation moved far from the starting structure.", "The magnetic order is undecided, since the lowest states are too close to rank with confidence.", "A distortion to a lower symmetry strains the crystal by up to 0.5% and shifts atoms by up to 0.05 Å, which is averaged out in the structure that is given.", "Calculated moments can open a gap as narrow as this crystal's in one that is really a metal, as r²SCAN's do in TaSe₂, though a real gap may also be wider."]}, "run_times": {"this_property": ["r²SCAN single point, 7 runs (spin-polarised): from 18 s (24 atoms, 45 k-points) to 1.7 min (48 atoms, 24 k-points) on 16 vCPUs (AMD EPYC), summing to 6.7 min.", "r²SCAN single point, 3 runs (spin-polarised): from 49 s (24 atoms, 45 k-points) to 2.4 min (48 atoms, 3×3×3 k-mesh) on 16 vCPUs (AMD EPYC), summing to 4.4 min.", "UppASD, classical Heisenberg Monte Carlo temperature scan with the model's ground state and spin waves (2 spins and 2 couplings per cell, supercells of some thousands of spins): 51 s on 16 vCPUs (AMD EPYC).", "Together these used 3.2 vCPU-hours."]}}